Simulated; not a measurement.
{"material": "PdCu₃ on Si(111)", "family": "metallic compounds on silicon and germanium", "design": {"semiconductor": "Si", "face": "(111)", "contact": "PdCu3"}, "name": "PdCu₃ on Si(111)", "semiconductor": "Si", "semiconductor_face": "(111)", "contact": "PdCu3", "contact_structure": "relaxed from COD 5910109", "contact_space_group": "Pm-3m", "spin": "none, so any magnetic order is left out", "terminating_element": null, "segregated_element": null, "method": "Periodic cells of alternating semiconductor and contact, each with two interfaces and its own orientation of the contact, which takes the strain. The learned potential PET-MAD chose each cell's endings and arrangement. Our DFT code then relaxed all but the semiconductor's middle in r²SCAN (PAW, 480 eV). A barrier joins r²SCAN's Fermi level to the bulk's HSE06 band edges through the electrostatic potential in that middle, with spin–orbit coupling in the valence edge. It and the interface energy are means of the cell's two interfaces. The interface energy is against the bulk semiconductor and the strained contact, whose strain energy is the learned potential's, at the chemical potentials given, which are in the middle of any range that is left free, and against the pure element for any added atoms. That with no reservoir has each cell at the potentials that favour it least, of those that the two crystals allow. A relaxation has settled once its forces are under 0.12 eV/Å and the next step promises under 0.03 eV, or once they are under 0.35 eV/Å and two steps have gained under 0.03 eV.", "check_against_measurements": {"summary": "This method failed its comparison with measurements on such contacts. Against published barriers of 12 compound contacts on Si and Ge, half of them sputtered nitrides and most with one reading, it was 0.30 eV off (root mean square). The difference between two contacts was 0.36 eV off, which is worse than the 0.26 eV of predicting none, and had the right sign in only 7 of 18 pairs that differ by 0.2 eV or more. Three of the nitrides, including the worst miss, had an amorphous layer at the interface, which the calculation lacks, but it fails without them too. SiGe and interface energies are unchecked. So these values are this method's, and aren't known to be a real contact's.", "properties": {}}, "notes": ["every interface is clean and at 0 K; the search lets the outer 3 to 4 Å of each crystal mix, which for a reactive metal can take up most or all of the contact, as that may be only 11 Å thick", "the search is short and can miss the lowest arrangement, and the barriers have no image lowering or band bending", "the k-mesh is shifted to leave out the zone's centre, so states at a band's very edge aren't sampled; a negative barrier means that the Fermi level lies in the band, and its size is rough", "VASP supplied the band edges' small steps from the k-mesh to the true extrema, and the spin–orbit shift"], "caution": "Some of these results are doubtful; see the notes after them.", "electron_barrier_eV": 0.66, "hole_barrier_eV": 0.46, "hse06_band_gap_eV": 1.12, "interface_energy_J_per_m2": 0.47, "interface_energy_with_no_reservoir_J_per_m2": 0.51, "values_are": "means over the cells", "cells_without_a_result": 0, "barrier_standard_error_eV": 0.1, "barrier_standard_error_is": "from the 0.14 eV by which such a contact's cells usually scatter", "chemical_potentials_against_the_elements_eV": {"Si": 0.0, "Pd": -0.2, "Cu": -0.07}, "cells": [{"contact_face": "(111)", "contact_strains_percent": [-2.0, -2.0], "area_angstrom2": 89.7, "formula": "Cu83Pd31Si112", "electron_barrier_eV": 0.64, "hole_barrier_eV": 0.48, "interface_energy_J_per_m2": 0.41, "depth_of_the_deepest_atom_whose_bonding_differs_from_the_bulks_angstrom": 3.9, "k_mesh": [4, 4, 1], "largest_force_eV_per_angstrom": 0.052, "relaxation_settled": true, "thickest_mixed_layer_angstrom": 3.5, "contact_atoms": 114, "contact_atoms_over_3.6_angstrom_from_the_semiconductors": 66, "structure_from_the_learned_potential": {"lattice_angstrom": [[-1.923, 9.993, 0.0], [-7.693, -6.662, 0.0], [3.102, 5.244, 39.941]], "species": ["Cu", "Cu", "Cu", "Cu", "Cu", "Pd", "Cu", "Pd", "Pd", "Cu", "Cu", "Pd", "Cu", "Cu", "Cu", "Cu", "Si", "Si", "Cu", "Pd", "Cu", "Cu", "Cu", "Cu", "Pd", "Cu", "Cu", "Cu", "Cu", "Pd", "Cu", "Cu", "Pd", "Si", "Si", "Pd", "Si", "Si", "Si", "Si", "Si", "Si", "Si", "Si", "Si", "Si", "Si", "Si", "Si", "Si", "Si", "Si", "Si", "Si", "Si", "Si", "Si", "Si", "Si", "Si", "Si", "Si", "Si", "Si", "Si", "Si", "Si", "Si", "Si", "Si", "Si", "Si", "Si", "Si", "Si", "Si", "Si", "Si", "Si", "Si", "Si", "Si", "Si", "Si", "Si", "Si", "Si", "Si", "Si", "Si", "Si", "Si", "Si", "Si", "Si", "Si", "Si", "Si", "Si", "Si", "Si", "Si", "Si", "Si", "Si", "Si", "Si", "Si", "Si", "Si", "Si", "Si", "Si", "Si", "Si", "Si", "Si", "Si", "Si", "Si", "Si", "Si", "Si", "Si", "Si", "Si", "Si", "Si", "Si", "Si", "Si", "Pd", "Si", "Si", "Si", "Si", "Pd", "Si", "Pd", "Si", "Si", "Si", "Si", "Si", "Si", "Si", "Pd", "Pd", "Cu", "Cu", "Cu", "Cu", "Cu", "Cu", "Cu", "Cu", "Cu", "Cu", "Cu", "Cu", "Si", "Pd", "Pd", "Cu", "Cu", "Cu", "Cu", "Cu", "Cu", "Cu", "Cu", "Cu", "Pd", "Pd", "Pd", "Cu", "Cu", "Cu", "Pd", "Cu", "Cu", "Cu", "Pd", "Cu", "Cu", "Cu", "Pd", "Cu", "Cu", "Cu", "Pd", "Cu", "Cu", "Cu", "Pd", "Cu", "Cu", "Cu", "Pd", "Cu", "Cu", "Cu", "Pd", "Cu", "Cu", "Cu", "Pd", "Cu", "Cu", "Cu", "Pd", "Cu", "Cu", "Cu", "Pd", "Cu", "Cu", "Cu", "Pd", "Cu", "Cu", "Cu", "Pd", "Cu", "Cu", "Cu"], "cartesian_positions_angstrom": [[-7.367, -3.018, -15.889], [-1.642, 1.94, -15.858], [-5.912, 1.181, -15.816], [-2.089, 4.475, -15.851], [-8.324, 1.986, -15.818], [-7.843, -0.49, -15.821], [-6.378, 3.684, -15.791], [-3.055, -2.176, -15.768], [-3.996, 2.855, -15.782], [-2.566, 7.003, -15.783], [-4.993, -3.825, -15.769], [-6.855, -5.555, -15.813], [-4.465, 5.332, -15.759], [-5.44, -1.36, -15.755], [-1.114, -0.514, -15.773], [-3.525, 0.311, -15.74], [-7.863, -4.508, -14.025], [-8.371, -1.781, -13.894], [-4.377, 1.486, -13.711], [-6.918, 2.327, -13.704], [-5.499, 6.402, -13.693], [-6.375, -0.194, -13.704], [-3.545, 8.14, -13.679], [-2.054, 0.582, -13.625], [-2.934, 5.575, -13.569], [-8.816, 0.692, -13.558], [-4.033, -1.066, -13.516], [-2.373, 3.035, -13.513], [-4.934, 3.964, -13.493], [-6.2, -2.725, -13.461], [-7.395, 4.809, -13.49], [-9.362, 3.156, -13.255], [-7.714, -4.455, -11.683], [-5.771, 5.542, -11.541], [-3.675, 2.354, -11.553], [-5.712, 1.092, -11.548], [-1.854, -1.047, -11.531], [-5.694, -1.29, -11.516], [-7.819, 2.306, -11.482], [-1.922, 5.55, -11.404], [-3.855, 6.702, -10.678], [-5.839, -3.471, -10.642], [-3.752, -0.01, -10.616], [-5.756, 3.383, -10.607], [-7.701, -0.012, -10.609], [-0.035, 0.134, -10.578], [-1.781, 3.339, -10.566], [-3.853, 6.676, -8.286], [-5.776, -3.343, -8.269], [-3.832, -0.009, -8.251], [-5.751, 3.344, -8.245], [-7.694, -0.003, -8.248], [-9.604, 3.34, -8.227], [-1.917, 3.326, -8.221], [-3.85, -2.23, -7.47], [-5.761, 1.112, -7.474], [-1.93, 7.77, -7.469], [-3.836, 4.461, -7.465], [-7.684, -2.225, -7.457], [-7.679, 4.444, -7.455], [-1.918, 1.105, -7.449], [-7.693, -2.221, -5.104], [-1.923, 7.773, -5.104], [-5.77, 1.11, -5.104], [-7.693, 4.442, -5.104], [-1.923, 1.11, -5.104], [-3.846, 4.442, -5.104], [-3.846, -2.221, -5.104], [-5.77, -1.11, -4.318], [-7.693, 2.221, -4.318], [-3.846, 2.221, -4.318], [-5.77, 5.552, -4.318], [-7.693, -4.442, -4.318], [-1.923, 5.552, -4.318], [-1.923, -1.11, -4.318], [-5.77, -1.11, -1.963], [-7.693, 2.221, -1.963], [-3.846, 2.221, -1.963], [-5.77, 5.552, -1.963], [-7.693, -4.442, -1.963], [-1.923, 5.552, -1.963], [-1.923, -1.11, -1.963], [-3.846, 0.0, -1.178], [-5.77, 3.331, -1.178], [-1.923, 3.331, -1.178], [-3.846, 6.662, -1.178], [-5.77, -3.331, -1.178], [-7.693, 0.0, -1.178], [-1.923, 9.993, -1.178], [-3.846, 0.0, 1.178], [-5.77, 3.331, 1.178], [-1.923, 3.331, 1.178], [-3.846, 6.662, 1.178], [-5.77, -3.331, 1.178], [-7.693, 0.0, 1.178], [-1.923, 9.993, 1.178], [-1.923, 1.11, 1.963], [-3.846, 4.442, 1.963], [-7.693, -2.221, 1.963], [-1.923, 7.773, 1.963], [-3.846, -2.221, 1.963], [-5.77, 1.11, 1.963], [-7.693, 4.442, 1.963], [-1.923, 1.11, 4.318], [-3.846, 4.442, 4.318], [-7.693, -2.221, 4.318], [-1.923, 7.773, 4.318], [-3.846, -2.221, 4.318], [-5.77, 1.11, 4.318], [-7.693, 4.442, 4.318], [-7.693, -4.442, 5.104], [-1.923, 5.552, 5.104], [-5.77, -1.11, 5.104], [-7.693, 2.221, 5.104], [-1.923, -1.11, 5.104], [-3.846, 2.221, 5.104], [-5.77, 5.552, 5.104], [-7.733, 2.201, 7.421], [-5.728, 5.59, 7.446], [-7.719, -4.43, 7.468], [-5.738, -1.065, 7.487], [-3.863, 2.152, 7.473], [-1.963, 5.553, 7.469], [-1.977, -1.139, 7.504], [-5.801, 3.338, 8.093], [-5.762, -3.315, 8.158], [-0.034, -0.011, 8.165], [-7.71, -0.012, 8.212], [-1.946, 3.34, 8.31], [-3.828, 6.651, 8.406], [-3.833, -0.044, 8.532], [-3.387, 2.143, 10.017], [-5.996, 3.314, 10.402], [-7.676, -6.633, 10.487], [-5.603, -3.312, 10.484], [-7.66, 0.052, 10.563], [-3.344, 6.208, 10.694], [-1.936, 3.966, 10.759], [-3.903, -0.305, 11.045], [-3.406, -2.616, 11.132], [-7.784, 4.531, 11.315], [-5.812, 1.226, 11.377], [-7.418, -2.105, 11.432], [-1.876, 0.948, 11.431], [-1.815, 7.898, 11.479], [-4.238, 4.222, 11.565], [-2.801, 2.587, 12.89], [-3.821, 7.575, 13.144], [-5.692, 5.833, 13.193], [-6.182, -3.278, 13.195], [-7.157, 1.641, 13.379], [-0.422, 1.67, 13.36], [-4.787, 0.78, 13.415], [-0.849, 4.184, 13.451], [-5.238, 3.332, 13.484], [-1.811, 9.168, 13.472], [-6.648, -0.858, 13.45], [-1.336, 6.688, 13.474], [-3.288, 5.084, 13.482], [-2.406, 0.049, 13.488], [-4.265, -1.641, 13.491], [-7.624, 4.21, 13.567], [-4.758, -3.057, 15.427], [-1.406, 2.784, 15.484], [-3.765, 3.613, 15.509], [-2.816, -1.377, 15.504], [-3.305, 1.18, 15.513], [-7.612, 0.274, 15.551], [-2.371, 7.782, 15.541], [-4.264, 6.142, 15.528], [-5.224, -0.538, 15.533], [-7.15, -2.206, 15.559], [-5.72, 1.957, 15.576], [-0.894, 0.299, 15.568], [-1.851, 5.285, 15.582], [-6.7, -4.678, 15.602], [-8.115, 2.777, 15.627], [-6.166, 4.46, 15.621], [-3.776, -0.26, 17.668], [-6.191, 0.557, 17.703], [-4.264, 2.238, 17.69], [-6.669, 3.064, 17.727], [-7.646, -3.591, 17.713], [-2.344, 3.892, 17.697], [-8.111, -1.101, 17.722], [-2.827, 6.4, 17.696], [-4.729, 4.738, 17.695], [-5.227, -4.414, 17.691], [-3.319, -2.762, 17.65], [-5.702, -1.936, 17.667], [-8.603, 1.386, 17.715], [-1.385, -1.1, 17.685], [-7.162, -6.095, 17.729], [-1.869, 1.41, 17.688], [-3.783, 7.509, 19.816], [-4.265, -1.653, 19.816], [-2.338, 0.015, 19.833], [-4.744, 0.843, 19.816], [-7.634, 4.187, 19.852], [-0.423, 1.684, 19.86], [-6.193, -3.314, 19.846], [-0.901, 4.177, 19.868], [-2.823, 2.511, 19.843], [-5.226, 3.353, 19.829], [-3.297, 5.012, 19.848], [-5.71, 5.85, 19.827], [-6.668, -0.823, 19.851], [-1.386, 6.666, 19.864], [-7.164, 1.677, 19.837], [-1.868, 9.18, 19.857], [-1.865, 5.279, 22.02], [-4.259, 6.128, 21.958], [-2.335, 7.792, 21.989], [-2.806, -1.383, 21.955], [-5.717, 1.953, 21.941], [-8.12, 2.799, 21.986], [-6.188, 4.462, 21.98], [-6.674, -4.692, 22.012], [-0.903, 0.303, 22.017], [-3.308, 1.108, 21.964], [-1.395, 2.79, 22.012], [-3.791, 3.626, 21.973], [-4.74, -3.036, 21.986], [-7.149, -2.2, 22.022], [-5.218, -0.545, 21.976], [-7.648, 0.292, 21.994]]}, "structure_relaxed_in_r2scan": {"lattice_angstrom": [[-1.923, 9.993, 0.0], [-7.693, -6.662, 0.0], [3.088, 5.22, 39.969]], "species": ["Cu", "Cu", "Cu", "Cu", "Cu", "Pd", "Cu", "Pd", "Pd", "Cu", "Cu", "Pd", "Cu", "Cu", "Cu", "Cu", "Si", "Si", "Cu", "Pd", "Cu", "Cu", "Cu", "Cu", "Pd", "Cu", "Cu", "Cu", "Cu", "Pd", "Cu", "Cu", "Pd", "Si", "Si", "Pd", "Si", "Si", "Si", "Si", "Si", "Si", "Si", "Si", "Si", "Si", "Si", "Si", "Si", "Si", "Si", "Si", "Si", "Si", "Si", "Si", "Si", "Si", "Si", "Si", "Si", "Si", "Si", "Si", "Si", "Si", "Si", "Si", "Si", "Si", "Si", "Si", "Si", "Si", "Si", "Si", "Si", "Si", "Si", "Si", "Si", "Si", "Si", "Si", "Si", "Si", "Si", "Si", "Si", "Si", "Si", "Si", "Si", "Si", "Si", "Si", "Si", "Si", "Si", "Si", "Si", "Si", "Si", "Si", "Si", "Si", "Si", "Si", "Si", "Si", "Si", "Si", "Si", "Si", "Si", "Si", "Si", "Si", "Si", "Si", "Si", "Si", "Si", "Si", "Si", "Si", "Si", "Si", "Si", "Si", "Si", "Pd", "Si", "Si", "Si", "Si", "Pd", "Si", "Pd", "Si", "Si", "Si", "Si", "Si", "Si", "Si", "Pd", "Pd", "Cu", "Cu", "Cu", "Cu", "Cu", "Cu", "Cu", "Cu", "Cu", "Cu", "Cu", "Cu", "Si", "Pd", "Pd", "Cu", "Cu", "Cu", "Cu", "Cu", "Cu", "Cu", "Cu", "Cu", "Pd", "Pd", "Pd", "Cu", "Cu", "Cu", "Pd", "Cu", "Cu", "Cu", "Pd", "Cu", "Cu", "Cu", "Pd", "Cu", "Cu", "Cu", "Pd", "Cu", "Cu", "Cu", "Pd", "Cu", "Cu", "Cu", "Pd", "Cu", "Cu", "Cu", "Pd", "Cu", "Cu", "Cu", "Pd", "Cu", "Cu", "Cu", "Pd", "Cu", "Cu", "Cu", "Pd", "Cu", "Cu", "Cu", "Pd", "Cu", "Cu", "Cu", "Pd", "Cu", "Cu", "Cu"], "cartesian_positions_angstrom": [[-7.359, -3.022, -15.901], [-1.64, 1.938, -15.872], [-5.908, 1.175, -15.816], [-2.098, 4.472, -15.874], [-8.316, 1.978, -15.844], [-7.85, -0.501, -15.822], [-6.374, 3.682, -15.818], [-3.052, -2.179, -15.771], [-3.998, 2.848, -15.792], [-2.566, 7.001, -15.795], [-4.984, -3.832, -15.781], [-6.859, -5.56, -15.786], [-4.462, 5.328, -15.763], [-5.441, -1.365, -15.775], [-1.116, -0.516, -15.798], [-3.523, 0.311, -15.768], [-7.879, -4.496, -14.017], [-8.377, -1.787, -13.908], [-4.391, 1.478, -13.724], [-6.927, 2.329, -13.722], [-5.478, 6.395, -13.712], [-6.375, -0.198, -13.719], [-3.542, 8.143, -13.694], [-2.067, 0.563, -13.668], [-2.915, 5.569, -13.579], [-8.818, 0.717, -13.592], [-4.047, -1.069, -13.553], [-2.401, 3.014, -13.526], [-4.931, 3.954, -13.513], [-6.204, -2.722, -13.486], [-7.362, 4.817, -13.523], [-9.358, 3.187, -13.247], [-7.735, -4.416, -11.668], [-5.778, 5.532, -11.546], [-3.675, 2.322, -11.551], [-5.732, 1.091, -11.536], [-1.849, -1.022, -11.532], [-5.695, -1.286, -11.524], [-7.838, 2.292, -11.488], [-1.924, 5.53, -11.407], [-3.861, 6.713, -10.688], [-5.824, -3.453, -10.624], [-3.754, -0.022, -10.602], [-5.741, 3.39, -10.604], [-7.742, -0.001, -10.587], [-0.036, 0.143, -10.562], [-1.83, 3.343, -10.526], [-3.854, 6.678, -8.296], [-5.775, -3.344, -8.259], [-3.831, -0.014, -8.248], [-5.75, 3.336, -8.249], [-7.695, -0.002, -8.243], [-9.604, 3.347, -8.22], [-1.919, 3.327, -8.2], [-3.846, -2.23, -7.468], [-5.758, 1.108, -7.472], [-1.929, 7.77, -7.471], [-3.842, 4.464, -7.464], [-7.683, -2.222, -7.453], [-7.674, 4.442, -7.453], [-1.921, 1.104, -7.443], [-7.693, -2.221, -5.104], [-1.923, 7.773, -5.104], [-5.77, 1.11, -5.104], [-7.693, 4.442, -5.104], [-1.923, 1.11, -5.104], [-3.846, 4.442, -5.104], [-3.846, -2.221, -5.104], [-5.77, -1.11, -4.318], [-7.693, 2.221, -4.318], [-3.846, 2.221, -4.318], [-5.77, 5.552, -4.318], [-7.693, -4.442, -4.318], [-1.923, 5.552, -4.318], [-1.923, -1.11, -4.318], [-5.77, -1.11, -1.963], [-7.693, 2.221, -1.963], [-3.846, 2.221, -1.963], [-5.77, 5.552, -1.963], [-7.693, -4.442, -1.963], [-1.923, 5.552, -1.963], [-1.923, -1.11, -1.963], [-3.846, 0.0, -1.178], [-5.77, 3.331, -1.178], [-1.923, 3.331, -1.178], [-3.846, 6.662, -1.178], [-5.77, -3.331, -1.178], [-7.693, 0.0, -1.178], [-1.923, 9.993, -1.178], [-3.846, 0.0, 1.178], [-5.77, 3.331, 1.178], [-1.923, 3.331, 1.178], [-3.846, 6.662, 1.178], [-5.77, -3.331, 1.178], [-7.693, 0.0, 1.178], [-1.923, 9.993, 1.178], [-1.923, 1.11, 1.963], [-3.846, 4.442, 1.963], [-7.693, -2.221, 1.963], [-1.923, 7.773, 1.963], [-3.846, -2.221, 1.963], [-5.77, 1.11, 1.963], [-7.693, 4.442, 1.963], [-1.923, 1.11, 4.318], [-3.846, 4.442, 4.318], [-7.693, -2.221, 4.318], [-1.923, 7.773, 4.318], [-3.846, -2.221, 4.318], [-5.77, 1.11, 4.318], [-7.693, 4.442, 4.318], [-7.693, -4.442, 5.104], [-1.923, 5.552, 5.104], [-5.77, -1.11, 5.104], [-7.693, 2.221, 5.104], [-1.923, -1.11, 5.104], [-3.846, 2.221, 5.104], [-5.77, 5.552, 5.104], [-7.725, 2.206, 7.42], [-5.729, 5.582, 7.44], [-7.717, -4.428, 7.464], [-5.734, -1.064, 7.477], [-3.856, 2.15, 7.468], [-1.972, 5.552, 7.454], [-1.988, -1.129, 7.497], [-5.792, 3.335, 8.098], [-5.755, -3.315, 8.14], [-0.037, -0.012, 8.15], [-7.714, -0.02, 8.176], [-1.931, 3.347, 8.285], [-3.834, 6.66, 8.361], [-3.839, -0.042, 8.512], [-3.33, 2.129, 9.993], [-5.985, 3.347, 10.409], [-7.678, -6.643, 10.47], [-5.6, -3.285, 10.46], [-7.695, 0.029, 10.51], [-3.306, 6.234, 10.664], [-1.92, 3.984, 10.708], [-3.981, -0.328, 11.068], [-3.383, -2.626, 11.113], [-7.777, 4.554, 11.308], [-5.889, 1.249, 11.404], [-7.417, -2.104, 11.439], [-1.922, 0.885, 11.424], [-1.775, 7.916, 11.529], [-4.198, 4.231, 11.578], [-2.788, 2.59, 12.861], [-3.826, 7.577, 13.121], [-5.676, 5.817, 13.18], [-6.18, -3.291, 13.22], [-7.16, 1.644, 13.437], [-0.43, 1.665, 13.389], [-4.801, 0.792, 13.423], [-0.835, 4.197, 13.482], [-5.232, 3.342, 13.503], [-1.817, 9.162, 13.527], [-6.645, -0.875, 13.487], [-1.342, 6.699, 13.514], [-3.277, 5.068, 13.513], [-2.413, 0.059, 13.518], [-4.254, -1.622, 13.511], [-7.63, 4.212, 13.572], [-4.74, -3.04, 15.408], [-1.402, 2.798, 15.495], [-3.754, 3.62, 15.516], [-2.793, -1.369, 15.532], [-3.302, 1.201, 15.521], [-7.607, 0.281, 15.575], [-2.371, 7.79, 15.568], [-4.253, 6.149, 15.541], [-5.217, -0.521, 15.563], [-7.141, -2.192, 15.589], [-5.717, 1.971, 15.591], [-0.892, 0.316, 15.588], [-1.845, 5.297, 15.6], [-6.693, -4.664, 15.609], [-8.109, 2.795, 15.652], [-6.166, 4.474, 15.633], [-3.766, -0.26, 17.678], [-6.182, 0.557, 17.722], [-4.256, 2.237, 17.708], [-6.665, 3.068, 17.742], [-7.645, -3.587, 17.718], [-2.345, 3.895, 17.72], [-8.106, -1.098, 17.743], [-2.822, 6.402, 17.713], [-4.728, 4.737, 17.703], [-5.224, -4.411, 17.694], [-3.316, -2.764, 17.659], [-5.692, -1.941, 17.675], [-8.595, 1.389, 17.725], [-1.38, -1.095, 17.707], [-7.158, -6.088, 17.739], [-1.866, 1.411, 17.714], [-3.787, 7.506, 19.838], [-4.264, -1.653, 19.827], [-2.333, 0.01, 19.853], [-4.743, 0.838, 19.829], [-7.635, 4.182, 19.862], [-0.421, 1.685, 19.873], [-6.192, -3.319, 19.857], [-0.899, 4.17, 19.881], [-2.826, 2.503, 19.869], [-5.224, 3.347, 19.846], [-3.297, 5.007, 19.862], [-5.709, 5.844, 19.835], [-6.664, -0.828, 19.866], [-1.386, 6.66, 19.879], [-7.164, 1.673, 19.851], [-1.867, 9.176, 19.873], [-1.874, 5.268, 22.038], [-4.267, 6.112, 21.982], [-2.34, 7.779, 22.003], [-2.811, -1.394, 21.984], [-5.716, 1.935, 21.962], [-8.122, 2.782, 22.002], [-6.193, 4.447, 21.99], [-6.679, -4.709, 22.03], [-0.902, 0.295, 22.034], [-3.308, 1.088, 21.994], [-1.396, 2.778, 22.026], [-3.796, 3.616, 21.991], [-4.748, -3.049, 22.0], [-7.154, -2.214, 22.029], [-5.213, -0.558, 21.995], [-7.652, 0.281, 22.003]]}}, {"contact_face": "(111)", "contact_strains_percent": [-2.0, -2.0], "area_angstrom2": 89.7, "formula": "Cu83Pd29Si113", "electron_barrier_eV": 0.67, "hole_barrier_eV": 0.45, "interface_energy_J_per_m2": 0.52, "k_mesh": [4, 4, 1], "largest_force_eV_per_angstrom": 0.096, "relaxation_settled": true, "thickest_mixed_layer_angstrom": 2.3, "contact_atoms": 112, "contact_atoms_over_3.6_angstrom_from_the_semiconductors": 74, "structure_from_the_learned_potential": {"lattice_angstrom": [[-1.923, 9.993, 0.0], [-7.693, -6.662, 0.0], [0.936, 3.87, 40.045]], "species": ["Cu", "Cu", "Pd", "Pd", "Pd", "Pd", "Cu", "Cu", "Cu", "Cu", "Cu", "Cu", "Cu", "Cu", "Cu", "Cu", "Si", "Cu", "Cu", "Cu", "Pd", "Cu", "Cu", "Cu", "Cu", "Cu", "Cu", "Cu", "Cu", "Pd", "Pd", "Pd", "Pd", "Si", "Si", "Si", "Si", "Si", "Si", "Si", "Si", "Si", "Si", "Si", "Si", "Si", "Si", "Si", "Si", "Si", "Si", "Si", "Si", "Si", "Si", "Si", "Si", "Si", "Si", "Si", "Si", "Si", "Si", "Si", "Si", "Si", "Si", "Si", "Si", "Si", "Si", "Si", "Si", "Si", "Si", "Si", "Si", "Si", "Si", "Si", "Si", "Si", "Si", "Si", "Si", "Si", "Si", "Si", "Si", "Si", "Si", "Si", "Si", "Si", "Si", "Si", "Si", "Si", "Si", "Si", "Si", "Si", "Si", "Si", "Si", "Si", "Si", "Si", "Si", "Si", "Si", "Si", "Si", "Si", "Si", "Si", "Si", "Si", "Si", "Si", "Si", "Si", "Si", "Si", "Si", "Si", "Si", "Si", "Si", "Si", "Si", "Si", "Si", "Si", "Si", "Si", "Si", "Si", "Si", "Si", "Si", "Si", "Si", "Si", "Si", "Pd", "Pd", "Pd", "Cu", "Cu", "Cu", "Cu", "Cu", "Cu", "Cu", "Cu", "Cu", "Cu", "Cu", "Cu", "Pd", "Cu", "Cu", "Cu", "Cu", "Cu", "Cu", "Cu", "Cu", "Cu", "Pd", "Pd", "Pd", "Cu", "Cu", "Cu", "Pd", "Cu", "Cu", "Cu", "Cu", "Cu", "Cu", "Cu", "Cu", "Cu", "Cu", "Cu", "Cu", "Pd", "Pd", "Pd", "Pd", "Cu", "Cu", "Cu", "Cu", "Cu", "Cu", "Cu", "Cu", "Cu", "Cu", "Cu", "Cu", "Pd", "Pd", "Pd", "Pd", "Cu", "Cu", "Cu", "Cu", "Cu", "Cu", "Cu", "Cu", "Cu", "Cu", "Cu", "Cu", "Pd", "Pd", "Pd", "Pd"], "cartesian_positions_angstrom": [[-6.188, 4.153, -15.89], [-4.779, -3.285, -15.839], [-6.666, -4.96, -15.847], [-7.652, 0.028, -15.821], [-2.858, -1.653, -15.821], [-3.801, 3.386, -15.826], [-8.163, 2.501, -15.834], [-1.395, 2.554, -15.808], [-0.912, 0.026, -15.809], [-4.28, 5.872, -15.805], [-3.333, 0.858, -15.799], [-5.689, 1.668, -15.774], [-5.24, -0.784, -15.771], [-1.866, 5.016, -15.766], [-2.372, 7.55, -15.755], [-7.193, -2.481, -15.753], [-7.629, 3.922, -13.94], [-2.349, -0.301, -13.764], [-2.882, 2.281, -13.761], [-0.408, 1.477, -13.756], [-5.807, 5.519, -13.721], [-6.694, -1.091, -13.711], [-7.13, 1.48, -13.71], [-1.427, 6.462, -13.703], [-4.342, -1.954, -13.649], [-3.341, 4.821, -13.646], [-5.247, 3.076, -13.58], [-3.833, 7.259, -13.569], [-6.241, -3.589, -13.509], [-0.959, 3.95, -13.406], [-4.754, 0.559, -13.395], [-1.794, 9.004, -13.389], [-1.9, 1.121, -11.656], [-4.024, 2.274, -11.596], [-1.914, 5.552, -11.588], [-5.731, -1.11, -11.584], [-1.834, -1.29, -11.593], [-7.574, -4.243, -11.554], [-7.698, 2.179, -11.514], [-5.74, 5.562, -11.417], [-7.675, -0.029, -10.699], [-3.857, -0.042, -10.671], [-9.544, 3.349, -10.668], [-1.954, 3.397, -10.65], [-5.836, 3.352, -10.61], [-5.67, -3.271, -10.593], [-3.793, 6.572, -10.597], [-7.689, -0.03, -8.306], [-3.848, -0.006, -8.286], [-1.901, 9.96, -8.274], [-1.958, 3.354, -8.259], [-5.796, 3.292, -8.256], [-5.777, -3.318, -8.233], [-3.84, 6.654, -8.244], [-1.916, 1.102, -7.465], [-7.715, 4.444, -7.452], [-7.714, -2.234, -7.473], [-5.773, 1.059, -7.496], [-1.902, 7.746, -7.475], [-3.856, -2.207, -7.467], [-3.876, 4.422, -7.466], [-7.693, -2.221, -5.104], [-1.923, 7.773, -5.104], [-5.77, 1.11, -5.104], [-7.693, 4.442, -5.104], [-1.923, 1.11, -5.104], [-3.846, 4.442, -5.104], [-3.846, -2.221, -5.104], [-5.77, -1.11, -4.318], [-7.693, 2.221, -4.318], [-3.846, 2.221, -4.318], [-5.77, 5.552, -4.318], [-7.693, -4.442, -4.318], [-1.923, 5.552, -4.318], [-1.923, -1.11, -4.318], [-5.77, -1.11, -1.963], [-7.693, 2.221, -1.963], [-3.846, 2.221, -1.963], [-5.77, 5.552, -1.963], [-7.693, -4.442, -1.963], [-1.923, 5.552, -1.963], [-1.923, -1.11, -1.963], [-3.846, 0.0, -1.178], [-5.77, 3.331, -1.178], [-1.923, 3.331, -1.178], [-3.846, 6.662, -1.178], [-5.77, -3.331, -1.178], [-7.693, 0.0, -1.178], [-1.923, 9.993, -1.178], [-3.846, 0.0, 1.178], [-5.77, 3.331, 1.178], [-1.923, 3.331, 1.178], [-3.846, 6.662, 1.178], [-5.77, -3.331, 1.178], [-7.693, 0.0, 1.178], [-1.923, 9.993, 1.178], [-1.923, 1.11, 1.963], [-3.846, 4.442, 1.963], [-7.693, -2.221, 1.963], [-1.923, 7.773, 1.963], [-3.846, -2.221, 1.963], [-5.77, 1.11, 1.963], [-7.693, 4.442, 1.963], [-1.923, 1.11, 4.318], [-3.846, 4.442, 4.318], [-7.693, -2.221, 4.318], [-1.923, 7.773, 4.318], [-3.846, -2.221, 4.318], [-5.77, 1.11, 4.318], [-7.693, 4.442, 4.318], [-7.693, -4.442, 5.104], [-1.923, 5.552, 5.104], [-5.77, -1.11, 5.104], [-7.693, 2.221, 5.104], [-1.923, -1.11, 5.104], [-3.846, 2.221, 5.104], [-5.77, 5.552, 5.104], [-3.849, 2.21, 7.47], [-5.766, 5.554, 7.472], [-1.912, 5.542, 7.47], [-7.703, 2.202, 7.476], [-1.92, -1.094, 7.474], [-7.673, -4.459, 7.477], [-5.769, -1.116, 7.49], [-5.781, 3.327, 8.227], [-1.914, 3.316, 8.228], [-3.838, 6.67, 8.229], [-3.852, 0.001, 8.274], [-7.696, -0.012, 8.277], [-5.761, -3.339, 8.277], [-9.612, 3.324, 8.286], [-5.788, 3.346, 10.59], [-1.944, 3.31, 10.592], [-3.834, 6.653, 10.594], [-1.934, 9.988, 10.673], [-5.741, -3.324, 10.675], [-7.715, -0.039, 10.676], [-3.882, 0.024, 10.675], [-3.859, 4.437, 11.359], [-5.834, 1.145, 11.456], [-3.795, -2.196, 11.456], [-7.712, -2.292, 11.458], [-7.681, 4.446, 11.477], [-1.951, 1.121, 11.479], [-1.938, 7.743, 11.483], [-6.694, -3.868, 13.26], [-2.895, -0.526, 13.265], [-7.689, 1.097, 13.274], [-5.728, 2.755, 13.379], [-4.357, 6.942, 13.381], [-1.418, 3.664, 13.402], [-3.274, 1.982, 13.523], [-6.256, 5.205, 13.525], [-1.974, 6.175, 13.528], [-7.196, -1.37, 13.571], [-5.274, 0.283, 13.576], [-4.804, -2.211, 13.579], [-0.943, 1.138, 13.59], [-2.411, 8.616, 13.593], [-8.149, 3.607, 13.598], [-3.836, 4.452, 13.646], [-8.144, -4.134, 15.609], [-1.936, -1.646, 15.609], [-7.192, 2.486, 15.611], [-2.4, 0.811, 15.639], [-5.783, -4.957, 15.641], [-6.243, -2.498, 15.636], [-9.089, 0.855, 15.643], [-6.726, 0.023, 15.638], [-4.303, -0.818, 15.638], [-4.78, 1.697, 15.651], [-5.746, 6.654, 15.653], [-8.662, -1.649, 15.656], [-3.352, 5.872, 15.699], [-5.304, 4.161, 15.698], [-2.844, 3.329, 15.7], [-9.602, 3.344, 15.7], [-2.391, 4.733, 17.811], [-6.239, 1.401, 17.787], [-1.436, -0.266, 17.803], [-5.278, -3.596, 17.789], [-8.162, -0.264, 17.794], [-4.315, 3.066, 17.809], [-7.199, -5.255, 17.805], [-3.354, -1.93, 17.785], [-7.681, -2.762, 17.79], [-3.835, 0.57, 17.791], [-8.638, 2.231, 17.805], [-4.797, 5.564, 17.808], [-1.899, 2.225, 17.802], [-5.757, -1.097, 17.78], [-2.869, 7.245, 17.799], [-6.732, 3.894, 17.797], [-3.355, 1.956, 19.945], [-7.201, -1.374, 19.935], [-4.314, 6.953, 19.936], [-8.165, 3.621, 19.95], [-1.429, 3.622, 19.948], [-5.277, 0.293, 19.934], [-2.388, 8.624, 19.949], [-6.241, 5.282, 19.936], [-0.947, 1.122, 19.954], [-4.796, -2.208, 19.929], [-1.911, 6.123, 19.947], [-5.76, 2.79, 19.944], [-2.872, -0.542, 19.934], [-6.718, -3.872, 19.942], [-3.832, 4.454, 19.951], [-7.679, 1.125, 19.941], [-4.313, -0.819, 22.06], [-8.16, -4.15, 22.096], [-5.274, 4.175, 22.092], [-9.121, 0.85, 22.089], [-2.392, 0.843, 22.08], [-6.237, -2.484, 22.074], [-3.351, 5.844, 22.095], [-7.202, 2.509, 22.095], [-3.83, 8.344, 22.071], [-7.685, 5.008, 22.086], [-2.873, 3.345, 22.096], [-6.723, 0.021, 22.079], [-5.756, 6.66, 22.07], [-9.596, 3.347, 22.113], [-4.805, 1.684, 22.099], [-8.639, -1.649, 22.098]]}, "structure_relaxed_in_r2scan": {"lattice_angstrom": [[-1.923, 9.993, 0.0], [-7.693, -6.662, 0.0], [0.946, 3.944, 40.02]], "species": ["Cu", "Cu", "Pd", "Pd", "Pd", "Pd", "Cu", "Cu", "Cu", "Cu", "Cu", "Cu", "Cu", "Cu", "Cu", "Cu", "Si", "Cu", "Cu", "Cu", "Pd", "Cu", "Cu", "Cu", "Cu", "Cu", "Cu", "Cu", "Cu", "Pd", "Pd", "Pd", "Pd", "Si", "Si", "Si", "Si", "Si", "Si", "Si", "Si", "Si", "Si", "Si", "Si", "Si", "Si", "Si", "Si", "Si", "Si", "Si", "Si", "Si", "Si", "Si", "Si", "Si", "Si", "Si", "Si", "Si", "Si", "Si", "Si", "Si", "Si", "Si", "Si", "Si", "Si", "Si", "Si", "Si", "Si", "Si", "Si", "Si", "Si", "Si", "Si", "Si", "Si", "Si", "Si", "Si", "Si", "Si", "Si", "Si", "Si", "Si", "Si", "Si", "Si", "Si", "Si", "Si", "Si", "Si", "Si", "Si", "Si", "Si", "Si", "Si", "Si", "Si", "Si", "Si", "Si", "Si", "Si", "Si", "Si", "Si", "Si", "Si", "Si", "Si", "Si", "Si", "Si", "Si", "Si", "Si", "Si", "Si", "Si", "Si", "Si", "Si", "Si", "Si", "Si", "Si", "Si", "Si", "Si", "Si", "Si", "Si", "Si", "Si", "Si", "Pd", "Pd", "Pd", "Cu", "Cu", "Cu", "Cu", "Cu", "Cu", "Cu", "Cu", "Cu", "Cu", "Cu", "Cu", "Pd", "Cu", "Cu", "Cu", "Cu", "Cu", "Cu", "Cu", "Cu", "Cu", "Pd", "Pd", "Pd", "Cu", "Cu", "Cu", "Pd", "Cu", "Cu", "Cu", "Cu", "Cu", "Cu", "Cu", "Cu", "Cu", "Cu", "Cu", "Cu", "Pd", "Pd", "Pd", "Pd", "Cu", "Cu", "Cu", "Cu", "Cu", "Cu", "Cu", "Cu", "Cu", "Cu", "Cu", "Cu", "Pd", "Pd", "Pd", "Pd", "Cu", "Cu", "Cu", "Cu", "Cu", "Cu", "Cu", "Cu", "Cu", "Cu", "Cu", "Cu", "Pd", "Pd", "Pd", "Pd"], "cartesian_positions_angstrom": [[-6.175, 4.141, -15.907], [-4.781, -3.31, -15.82], [-6.653, -5.002, -15.808], [-7.648, -0.001, -15.808], [-2.855, -1.683, -15.789], [-3.797, 3.37, -15.803], [-8.149, 2.466, -15.818], [-1.398, 2.53, -15.795], [-0.908, -0.002, -15.796], [-4.274, 5.852, -15.786], [-3.33, 0.832, -15.771], [-5.681, 1.648, -15.751], [-5.23, -0.802, -15.74], [-1.856, 4.989, -15.728], [-2.364, 7.527, -15.721], [-7.191, -2.514, -15.725], [-7.574, 3.879, -13.916], [-2.307, -0.326, -13.748], [-2.876, 2.255, -13.749], [-0.415, 1.475, -13.743], [-5.808, 5.49, -13.717], [-6.673, -1.113, -13.697], [-7.099, 1.429, -13.687], [-1.416, 6.444, -13.675], [-4.334, -1.982, -13.629], [-3.33, 4.818, -13.639], [-5.212, 3.043, -13.567], [-3.812, 7.247, -13.533], [-6.241, -3.61, -13.478], [-0.963, 3.924, -13.391], [-4.71, 0.522, -13.353], [-1.743, 9.019, -13.397], [-1.911, 1.106, -11.661], [-4.032, 2.243, -11.526], [-1.916, 5.524, -11.548], [-5.746, -1.103, -11.538], [-1.837, -1.282, -11.528], [-7.603, -4.253, -11.479], [-7.716, 2.176, -11.472], [-5.767, 5.551, -11.386], [-7.691, -0.043, -10.659], [-3.88, -0.03, -10.628], [-9.56, 3.333, -10.601], [-1.964, 3.389, -10.61], [-5.858, 3.354, -10.585], [-5.7, -3.257, -10.572], [-3.817, 6.577, -10.593], [-7.688, 0.003, -8.28], [-3.84, 0.003, -8.254], [-1.925, 9.997, -8.242], [-1.928, 3.347, -8.246], [-5.786, 3.324, -8.23], [-5.769, -3.316, -8.218], [-3.835, 6.668, -8.233], [-1.922, 1.122, -7.467], [-7.703, 4.449, -7.456], [-7.695, -2.207, -7.459], [-5.767, 1.099, -7.466], [-1.91, 7.774, -7.462], [-3.837, -2.212, -7.457], [-3.852, 4.441, -7.462], [-7.693, -2.221, -5.104], [-1.923, 7.773, -5.104], [-5.77, 1.11, -5.104], [-7.693, 4.442, -5.104], [-1.923, 1.11, -5.104], [-3.846, 4.442, -5.104], [-3.846, -2.221, -5.104], [-5.77, -1.11, -4.318], [-7.693, 2.221, -4.318], [-3.846, 2.221, -4.318], [-5.77, 5.552, -4.318], [-7.693, -4.442, -4.318], [-1.923, 5.552, -4.318], [-1.923, -1.11, -4.318], [-5.77, -1.11, -1.963], [-7.693, 2.221, -1.963], [-3.846, 2.221, -1.963], [-5.77, 5.552, -1.963], [-7.693, -4.442, -1.963], [-1.923, 5.552, -1.963], [-1.923, -1.11, -1.963], [-3.846, 0.0, -1.178], [-5.77, 3.331, -1.178], [-1.923, 3.331, -1.178], [-3.846, 6.662, -1.178], [-5.77, -3.331, -1.178], [-7.693, 0.0, -1.178], [-1.923, 9.993, -1.178], [-3.846, 0.0, 1.178], [-5.77, 3.331, 1.178], [-1.923, 3.331, 1.178], [-3.846, 6.662, 1.178], [-5.77, -3.331, 1.178], [-7.693, 0.0, 1.178], [-1.923, 9.993, 1.178], [-1.923, 1.11, 1.963], [-3.846, 4.442, 1.963], [-7.693, -2.221, 1.963], [-1.923, 7.773, 1.963], [-3.846, -2.221, 1.963], [-5.77, 1.11, 1.963], [-7.693, 4.442, 1.963], [-1.923, 1.11, 4.318], [-3.846, 4.442, 4.318], [-7.693, -2.221, 4.318], [-1.923, 7.773, 4.318], [-3.846, -2.221, 4.318], [-5.77, 1.11, 4.318], [-7.693, 4.442, 4.318], [-7.693, -4.442, 5.104], [-1.923, 5.552, 5.104], [-5.77, -1.11, 5.104], [-7.693, 2.221, 5.104], [-1.923, -1.11, 5.104], [-3.846, 2.221, 5.104], [-5.77, 5.552, 5.104], [-3.842, 2.214, 7.457], [-5.773, 5.549, 7.459], [-1.917, 5.554, 7.461], [-7.7, 2.21, 7.465], [-1.922, -1.1, 7.462], [-7.679, -4.449, 7.462], [-5.769, -1.113, 7.483], [-5.77, 3.321, 8.212], [-1.912, 3.326, 8.212], [-3.846, 6.668, 8.209], [-3.845, 0.002, 8.26], [-7.694, -0.006, 8.27], [-5.763, -3.337, 8.263], [-9.612, 3.328, 8.254], [-5.768, 3.349, 10.571], [-1.934, 3.312, 10.569], [-3.826, 6.66, 10.566], [-1.916, 9.996, 10.627], [-5.725, -3.331, 10.66], [-7.708, -0.038, 10.678], [-3.861, 0.032, 10.654], [-3.838, 4.445, 11.333], [-5.814, 1.146, 11.419], [-3.78, -2.192, 11.414], [-7.693, -2.295, 11.421], [-7.67, 4.434, 11.443], [-1.918, 1.123, 11.442], [-1.936, 7.767, 11.445], [-6.699, -3.874, 13.217], [-2.91, -0.529, 13.223], [-7.703, 1.081, 13.218], [-5.734, 2.749, 13.361], [-4.361, 6.925, 13.358], [-1.433, 3.65, 13.372], [-3.273, 1.973, 13.52], [-6.27, 5.19, 13.51], [-1.988, 6.174, 13.516], [-7.201, -1.39, 13.564], [-5.303, 0.274, 13.564], [-4.804, -2.21, 13.562], [-0.96, 1.133, 13.59], [-2.418, 8.61, 13.584], [-8.159, 3.603, 13.583], [-3.844, 4.443, 13.635], [-8.14, -4.129, 15.588], [-1.943, -1.64, 15.587], [-7.198, 2.482, 15.582], [-2.404, 0.808, 15.612], [-5.792, -4.958, 15.604], [-6.246, -2.5, 15.611], [-9.09, 0.858, 15.602], [-6.734, 0.026, 15.611], [-4.303, -0.821, 15.613], [-4.785, 1.696, 15.621], [-5.749, 6.648, 15.616], [-8.673, -1.646, 15.628], [-3.356, 5.873, 15.689], [-5.307, 4.159, 15.684], [-2.852, 3.327, 15.693], [-9.606, 3.344, 15.691], [-2.385, 4.747, 17.807], [-6.236, 1.413, 17.772], [-1.436, -0.254, 17.792], [-5.272, -3.581, 17.76], [-8.159, -0.254, 17.773], [-4.314, 3.075, 17.803], [-7.192, -5.238, 17.793], [-3.352, -1.918, 17.758], [-7.677, -2.749, 17.774], [-3.832, 0.585, 17.762], [-8.628, 2.235, 17.788], [-4.794, 5.575, 17.801], [-1.89, 2.235, 17.786], [-5.756, -1.081, 17.753], [-2.867, 7.262, 17.774], [-6.736, 3.905, 17.771], [-3.347, 1.975, 19.939], [-7.194, -1.353, 19.918], [-4.306, 6.975, 19.918], [-8.158, 3.641, 19.943], [-1.426, 3.642, 19.943], [-5.268, 0.317, 19.916], [-2.377, 8.649, 19.94], [-6.24, 5.292, 19.918], [-0.941, 1.139, 19.951], [-4.788, -2.193, 19.903], [-1.906, 6.148, 19.937], [-5.753, 2.811, 19.929], [-2.868, -0.524, 19.913], [-6.717, -3.85, 19.925], [-3.828, 4.477, 19.942], [-7.668, 1.142, 19.933], [-4.308, -0.787, 22.03], [-8.145, -4.12, 22.088], [-5.256, 4.205, 22.091], [-9.109, 0.881, 22.084], [-2.383, 0.872, 22.069], [-6.223, -2.448, 22.055], [-3.338, 5.877, 22.09], [-7.197, 2.532, 22.095], [-3.816, 8.373, 22.038], [-7.675, 5.04, 22.074], [-2.861, 3.373, 22.099], [-6.708, 0.044, 22.07], [-5.747, 6.686, 22.053], [-9.581, 3.379, 22.12], [-4.801, 1.72, 22.098], [-8.628, -1.619, 22.087]]}}], "notes_on_the_results": {"notes": ["in all of its cells the two crystals have mixed, so the interface isn't abrupt: the barrier there is that of the mixed layer found, and not of the contact's own crystal and face, and the interface energy includes the heat of that reaction, as far as this thin cell and short search let it go", "the search could add or remove atoms at the chemical potentials given, as if from a reservoir, and the interface energy includes what that gained; had the two crystals been their only source, with pure elements left over, the same cells would give 0.51 J/m², or less if those elements reacted in turn"]}, "run_times": ["structure search with the learned potential PET-MAD, 2 runs (225 to 226 atoms): 851 to 1,569 s each on 16 vCPUs (AMD EPYC, Intel Xeon).", "r²SCAN relaxation in our DFT code, 2 runs (225 to 226 atoms): 382 to 779 s each on 16 vCPUs (AMD EPYC).", "r²SCAN single point in our DFT code (226 atoms): 1,485 s on 60 vCPUs (AMD EPYC).", "r²SCAN single point in our DFT code (225 atoms): 531 s on 60 vCPUs (Intel Xeon)."]}